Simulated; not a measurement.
{"formula": "NaSrBiCl6", "space_group": "P-31c", "property": "refractive index and optical absorption", "method": {"name": "r²SCAN+rVV10 by independent particles, moved to HSE06's gap, without excitons, local fields, phonons or spin–orbit coupling", "program": "dft", "known_error": "In our tests on 54 crystals with direct gaps over 1.2 eV, it missed the refractive index measured below the gap by 3% on average, while Abbe numbers were about a quarter too high, and absorption near the edge was often only half the measured."}, "notes": ["If p, d or f levels of Bi form a band edge, spin–orbit coupling mixes them, which can shrink the spread between polarisations.", "The onsets share the error of HSE06's gap. In our tests on 56 compounds of Tl, Pb or Bi, HSE06 without spin–orbit coupling missed the measured gap by 0.5 eV on average, and was usually too wide.", "Coordinates of k are in the reciprocal axes of the conventional cell.", "The remaining notes are on the crystal's structure and ground state.", "Without spin–orbit coupling, the gap in r²SCAN+rVV10 of a compound of Pb, Bi or Po can be far wider than the real one, as it is in PbTe and Bi₂Te₃.", "With spin–orbit coupling a gap in r²SCAN+rVV10 is usually too narrow, so it needn't be nearer the real one than the gap without."], "caution": "Some of these results are doubtful; see the notes after them.", "structure": {"cell": {"a": 7.156, "c": 11.829}, "sites": [["Na", "2b", 0, 0, 0], ["Sr", "2c", "1/3", "2/3", 0.25], ["Bi", "2d", "2/3", "1/3", 0.25], ["Cl", "12i", 0.0177, 0.3488, 0.6228]], "relaxed_in": "r²SCAN+rVV10", "starting_structure": "a calculated one from the Alexandria database"}, "values": {"refractive_index_at_long_wavelengths": 1.83, "electronic_permittivity": 3.37, "refractive_index_at_589_nm": 1.88, "refractive_index_at_589_nm_by_polarisation": {"across c": 1.9, "along c": 1.86}, "birefringence_at_long_wavelengths": 0.037, "birefringence_at_589_nm": 0.039, "abbe_number": 24, "onset_of_direct_absorption_at_1_per_μm_eV": 5.14, "onset_above_band_gap_eV": 0.0, "onset_of_direct_absorption_at_10_per_μm_eV": 5.2, "direct_absorption_at_589_nm_per_μm": 0, "efficiency_of_an_ideal_solar_cell_0.5_μm_thick_by_direct_absorption_percent": 0.0}, "ground_state": {"method": "r²SCAN+rVV10", "program": "dft", "energy_above_hull_meV_per_atom": 38, "magnetic_order": "none"}, "notes_on_the_results": {"notes": ["Every transition is moved up by 0.56 eV, which makes the least direct gap 5.14 eV, as in HSE06. That is also its band gap, to within 0.02 eV.", "The transition across r²SCAN+rVV10's least direct gap, at a point near k = (0, 0, 0.3), is allowed: its Kane energy 2|p|²/m is 1.24 eV, as a mean over polarisations (0.00 across c and 3.7 along c). Another strong transition lies only 0.10 eV higher, and isn't counted.", "Some polarisation reaches 1 per μm at 5.14 eV, and at 5.25 eV all of them do, a spread of 0.11 eV. By axis, it is first reached at 5.25 eV across c and 5.14 eV along c.", "Up to 12 eV, the mean ε₂, smoothed by 0.1 eV, has peaks of 6.5 at 5.5 eV, 7.4 at 6.7 eV, 2.3 at 8.6 eV and 4.1 at 10.7 eV.", "Spin–orbit coupling, which is left out, narrows the least direct gap by 1.13 eV, and may move the onsets by as much."]}, "run_times": {"this_property": ["HSE06 single point with band energies (18 atoms, 12 k-points, bands at 5 k-points): 39 s on 16 vCPUs (Intel Xeon).", "r²SCAN+rVV10 single point with independent-particle optics (18 atoms, 48 k-points, 179 bands, k·p interpolation between the k-points): 2.9 min on 4 vCPUs (Intel Xeon).", "r²SCAN+rVV10 single point with independent-particle optics (18 atoms, 48 k-points, 1 k-point for the optics, 61 empty bands): 84 s on 4 vCPUs (Intel Xeon).", "Together these used 28 vCPU-minutes."]}}